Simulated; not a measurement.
{"formula": "Tl5PS4Cl2", "space_group": "Amm2", "property": "Bader charges", "method": {"name": "r²SCAN+rVV10, with Bader's analysis of the density", "program": "our DFT code", "known_error": "In our tests on over 100 crystals, our DFT code's and VASP's mean charges of an element differed by 0.01 e in the median, and by about 0.3 e at most, in perchlorates, where our DFT code's match a calculation with all the electrons."}, "notes": ["A Bader charge is not an oxidation state: in a salt it's usually smaller, and in an alloy it also counts how the atoms share the space.", "Our own script averages the atoms' charges, and gives any maximum of the density on a bond between two like atoms of a non-metal or metalloid to those atoms.", "The values leave out spin–orbit coupling.", "The remaining notes are on the crystal's structure and ground state.", "Without spin–orbit coupling, the gap in r²SCAN+rVV10 of a halide of Tl or Pb is typically about 10% too narrow.", "With spin–orbit coupling a gap in r²SCAN+rVV10 is usually too narrow, so it needn't be nearer the real one than the gap without."], "caution": "The crystal's structure or ground state is in some doubt; see the notes after the results.", "structure": {"cell": {"a": 9.328, "b": 9.529, "c": 7.676}, "sites": [["Tl", "2a", 0, 0, 0], ["Tl", "8f", 0.2597, 0.1831, 0.4262], ["P", "2b", 0.5, 0, -0.0203], ["S", "4c", 0.3183, 0, 0.8293], ["S", "4e", 0.5, 0.1771, 0.1324], ["Cl", "4d", 0, 0.2947, 0.1943]], "relaxed_in": "r²SCAN+rVV10", "starting_structure": "a calculated one from the Alexandria database"}, "values": {"mean_charges_e": {"Tl": 0.65, "P": 1.55, "S": -0.84, "Cl": -0.71}, "mean_basin_volumes_Å3": {"Tl": 31.2, "P": 10.4, "S": 28.4, "Cl": 29.6}}, "ground_state": {"method": "r²SCAN+rVV10", "program": "our DFT code", "energy_above_hull_meV_per_atom": 44, "magnetic_order": "none"}, "notes_on_the_results": {"notes": ["The remaining notes are on the crystal's structure and ground state.", "The crystal's relaxation moved far from the starting structure."]}, "run_times": {"this_property": ["Our DFT code, r²SCAN+rVV10 single point with Bader charges (12 atoms, 108 k-points): 39 s on 4 vCPUs (Intel Xeon)."]}}